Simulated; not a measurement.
{"formula": "ZnMoO4", "space_group": "C2/c", "property": "electronic permittivity and Born charges", "method": {"name": "HSE06 perturbation theory, with the ions held, on the structure from r²SCAN+rVV10", "program": "dft", "known_error": "In our tests of HSE06 on 19 crystals without moments, the electronic permittivity was typically 2% from the measured one, and at worst 35% too low."}, "notes": ["The indices and the reflectance, at normal incidence, hold well below the gap and above the vibrations, and the polarisability is by Clausius and Mossotti's relation. A single permittivity is a mean over directions, and the single index and the reflectance follow from the mean electronic permittivity. The principal indices are listed lowest first, and the birefringence is their spread.", "Tensors have x along a and y in the plane of a and b, and a Born tensor is that of the atom at its site's listed position, with a row for each direction of the field. An element's sites are numbered in the structure's order.", "The structure's stability wasn't tested in HSE06.", "The remaining notes are on the crystal's structure and ground state.", "The gap in r²SCAN+rVV10 is typically 20 to 30% too narrow, by our tests."], "caution": "The crystal's structure or ground state is in some doubt; see the notes after the results.", "values": {"electronic_permittivity": 4.29, "refractive_index": 2.07, "principal_refractive_indices": [1.895, 2.088, 2.216], "birefringence": 0.321, "reflectance_below_the_gap": 0.122, "electronic_polarisability_Å3_per_formula_unit": 8.75, "electronic_permittivity_tensor": [[4.68, 0, -0.27], [0, 3.59, 0], [-0.27, 0, 4.59]], "born_charges_e": [{"site": "Zn", "mean": 2.61, "tensor": [[3.28, 0, 0.04], [0, 1.58, 0], [0.33, 0, 2.98]]}, {"site": "Mo", "mean": 5.45, "tensor": [[5.96, 0, -0.8], [0, 4.47, 0], [-1.22, 0, 5.93]]}, {"site": "O1", "mean": -2.19, "tensor": [[-1.56, 0.61, 0.39], [0.3, -1.44, -0.67], [0.28, -0.78, -3.58]]}, {"site": "O2", "mean": -1.84, "tensor": [[-3.06, 0.94, -0.01], [1.01, -1.58, 0], [0.16, 0.13, -0.88]]}]}, "structure": {"cell": {"a": 6.372, "b": 12.316, "c": 4.742, "beta": 131.13}, "sites": [["Zn", "4e", 0, 0.1084, 0.25], ["Mo", "4e", 0, 0.5959, 0.25], ["O", "8f", 0.2309, 0.4558, 0.2437], ["O", "8f", 0.2248, 0.3205, 0.7548]], "relaxed_in": "r²SCAN+rVV10", "starting_structure": "a calculated one from the Alexandria database"}, "ground_state": {"method": "r²SCAN+rVV10", "program": "dft", "energy_above_hull_meV_per_atom": 49, "magnetic_order": "none"}, "notes_on_the_results": {"notes": ["Light that passes straight through the layers has indices of 2.088 and 2.216, which differ by 0.128.", "The remaining notes are on the crystal's structure and ground state.", "The crystal lies 49 meV per atom above another structure of this formula, one from the Materials Project in space group P2/c.", "Another structure of this formula, a measured one (COD 1528282) in space group P-1, lies 12 meV per atom below the crystal."]}, "run_times": {"this_property": ["HSE06 single point (12 atoms, 16 k-points): 9 s on 16 vCPUs (Intel Xeon).", "HSE06 DFPT permittivity and Born charges with their ground state (12 atoms, 16 k-points, further k-points of its own for the field's response): 55 s on 16 vCPUs (Intel Xeon).", "Together these used 17 vCPU-minutes."]}}